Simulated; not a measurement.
{"material": "amorphous Ga₀.₆Pr₀.₄O₀.₉₁N₀.₃₉ on GaN", "family": "amorphous insulators on GaN and silicon carbide", "design": {"channel": "GaN", "host": "Ga", "guest": "Pr", "share": 0.4, "nitrogen": 0.3}, "what": "one periodic stack of amorphous Ga₀.₆Pr₀.₄O₀.₉₁N₀.₃₉ and GaN(0001), with two interfaces", "formula": "Ga150Pr20H18N142O51", "method": "Quenched from the melt with the learned potential PET-MAD, and partly relaxed in r²SCAN (our DFT code) with the channel's inner planes held. The barriers use this stack's line-up, HSE06 edges for the channel, and dielectric-dependent PBE0 edges for the vibrating glass. The channel is two mirrored halves, whose backs are capped with hydrogen and face each other across a gap.", "check_against_measurements": {"summary": "Barriers for holes were compared with 18 photoemission values from three groups, mostly of simple oxides on GaN. A change of insulator within one group's values was 0.63 eV off, against 1.03 eV for predicting no change, but among the metal oxides alone it was hardly better than predicting no change. Barriers for electrons failed the same check (1.6 eV off, no better than no change), and oxynitrides, the interface's own dipole and the other properties are unchecked.", "properties": {"barrier for holes": {"bar": "missed, with an error in a change of 0.63 eV, where 0.5 was allowed and predicting no change gives 1.03", "least_change_taken_as_resolved": "0.65 eV"}}, "failed": {"barrier for electrons": "an error in a change of 1.63 eV, against a bar of 0.50 and 1.60 for predicting no change"}}, "known_limit": "Against 12 measured cases on GaN and SiC, ten of this method's conduction edges were within about 0.8 eV, as often high as low. MgO's was about 3 eV too low, and that of an oxide of Al and Ti 1.5 eV too high. So a change in the barrier for electrons between insulators was no better than predicting none. Where our DFT code holds a lanthanide's 4f shell in the core, it uses pslibrary's PAW files with an added f projector. That projector was set by agreement with VASP, so a repeat in VASP isn't wholly independent.", "caveats": ["The learned potential treated Pr as La. DFT has Pr with its 4f shell in the core, so the edges leave out any 4f levels.", "By our own rule, a cell is partly crystallised if its cations' strongest Bragg peak is over half a perfect crystal's. Glassy ones have 0.15 to 0.4 of it, and some lie between.", "The hybrid's gaps of these glasses can miss those of real films by about 2 eV either way. Silica's is 9.9 eV against a measured 8.9 (Afanas'ev and Stesmans, 2000), and MgO's barriers on GaN are 2.3 eV for holes and 0.1 for electrons, against a measured 1.2 and 2.8 (Supardan and colleagues, 2019)."], "against_photoemission": "This very pair wasn't compared. In the check's Ga₂O₃ on GaN, the insulator's conduction edge over the channel's valence edge is 0.38 eV below one group's measured value, and the barrier for holes is within 0.1 eV of one group's measured value. Nitrogen moves the valence edge, and this design may miss by another amount.", "quench_ps": 13.8, "partly_crystallised": false, "strongest_bragg_peak_of_the_cations": 0.191, "barriers_ev": {"electrons": 1.512, "holes": -0.861}, "r2scan_gap_at_one_k_point_ev": 0.372, "largest_force_left_ev_angstrom": 0.634, "structure_from_learned_potential": {"lattice_angstrom": [[9.567, 5.524, 0.0], [-9.567, 5.524, 0.0], [0.0, 0.0, 48.007]], "sites_fractional": [["Ga", 0.0041, 0.5021, 0.5835], ["Ga", 0.1711, 0.8345, 0.5835], ["Ga", 0.004, 0.9991, 0.5823], ["Ga", 0.1716, 0.3318, 0.5865], ["Ga", 0.3381, 0.6679, 0.5858], ["Ga", 0.3368, 0.1671, 0.5841], ["Ga", 0.5051, 0.5025, 0.5858], ["Ga", 0.6691, 0.833, 0.5868], ["Ga", 0.5042, 0.9964, 0.5836], ["Ga", 0.6671, 0.3341, 0.5859], ["Ga", 0.8392, 0.6671, 0.5849], ["Ga", 0.8358, 0.1665, 0.5763], ["N", 0.1704, 0.6667, 0.5707], ["N", 0.3385, 0.0018, 0.5708], ["N", 0.1714, 0.1686, 0.5711], ["N", 0.3359, 0.4987, 0.572], ["N", 0.5039, 0.8316, 0.5708], ["N", 0.5033, 0.3345, 0.5717], ["N", 0.6717, 0.6669, 0.5716], ["N", 0.8354, 0.9995, 0.5705], ["N", 0.6691, 0.1693, 0.5715], ["N", 0.834, 0.497, 0.5716], ["N", 0.0029, 0.8314, 0.5702], ["N", 0.0052, 0.3341, 0.5718], ["Ga", 0.1682, 0.6674, 0.5302], ["Ga", 0.3335, 0.0002, 0.5302], ["Ga", 0.1679, 0.1677, 0.5303], ["Ga", 0.3343, 0.5003, 0.5311], ["Ga", 0.5003, 0.8322, 0.5305], ["Ga", 0.5004, 0.3342, 0.5307], ["Ga", 0.667, 0.6665, 0.5309], ["Ga", 0.8327, 0.997, 0.5294], ["Ga", 0.6647, 0.1672, 0.5295], ["Ga", 0.833, 0.4999, 0.5305], ["Ga", 0.0001, 0.8321, 0.5299], ["Ga", 0.0034, 0.3357, 0.5296], ["N", 0.0, 0.5, 0.517], ["N", 0.1667, 0.8333, 0.517], ["N", 0.0, 0.0, 0.517], ["N", 0.1667, 0.3333, 0.517], ["N", 0.3333, 0.6667, 0.517], ["N", 0.3333, 0.1667, 0.517], ["N", 0.5, 0.5, 0.517], ["N", 0.6667, 0.8333, 0.517], ["N", 0.5, 0.0, 0.517], ["N", 0.6667, 0.3333, 0.517], ["N", 0.8333, 0.6667, 0.517], ["N", 0.8333, 0.1667, 0.517], ["Ga", 0.0, 0.5, 0.4762], ["Ga", 0.1667, 0.8333, 0.4762], ["Ga", 0.0, 0.0, 0.4762], ["Ga", 0.1667, 0.3333, 0.4762], ["Ga", 0.3333, 0.6667, 0.4762], ["Ga", 0.3333, 0.1667, 0.4762], ["Ga", 0.5, 0.5, 0.4762], ["Ga", 0.6667, 0.8333, 0.4762], ["Ga", 0.5, 0.0, 0.4762], ["Ga", 0.6667, 0.3333, 0.4762], ["Ga", 0.8333, 0.6667, 0.4762], ["Ga", 0.8333, 0.1667, 0.4762], ["N", 0.1667, 0.6667, 0.4629], ["N", 0.3333, 1.0, 0.4629], ["N", 0.1667, 0.1667, 0.4629], ["N", 0.3333, 0.5, 0.4629], ["N", 0.5, 0.8333, 0.4629], ["N", 0.5, 0.3333, 0.4629], ["N", 0.6667, 0.6667, 0.4629], ["N", 0.8333, 1.0, 0.4629], ["N", 0.6667, 0.1667, 0.4629], ["N", 0.8333, 0.5, 0.4629], ["N", 0.0, 0.8333, 0.4629], ["N", 1.0, 0.3333, 0.4629], ["Ga", 0.1667, 0.6667, 0.4221], ["Ga", 0.3333, 1.0, 0.4221], ["Ga", 0.1667, 0.1667, 0.4221], ["Ga", 0.3333, 0.5, 0.4221], ["Ga", 0.5, 0.8333, 0.4221], ["Ga", 0.5, 0.3333, 0.4221], ["Ga", 0.6667, 0.6667, 0.4221], ["Ga", 0.8333, 1.0, 0.4221], ["Ga", 0.6667, 0.1667, 0.4221], ["Ga", 0.8333, 0.5, 0.4221], ["Ga", 0.0, 0.8333, 0.4221], ["Ga", 1.0, 0.3333, 0.4221], ["N", 0.0, 0.5, 0.4088], ["N", 0.1667, 0.8333, 0.4088], ["N", 0.0, 0.0, 0.4088], ["N", 0.1667, 0.3333, 0.4088], ["N", 0.3333, 0.6667, 0.4088], ["N", 0.3333, 0.1667, 0.4088], ["N", 0.5, 0.5, 0.4088], ["N", 0.6667, 0.8333, 0.4088], ["N", 0.5, 0.0, 0.4088], ["N", 0.6667, 0.3333, 0.4088], ["N", 0.8333, 0.6667, 0.4088], ["N", 0.8333, 0.1667, 0.4088], ["Ga", 0.0, 0.5, 0.368], ["Ga", 0.1667, 0.8333, 0.368], ["Ga", 0.0, 0.0, 0.368], ["Ga", 0.1667, 0.3333, 0.368], ["Ga", 0.3333, 0.6667, 0.368], ["Ga", 0.3333, 0.1667, 0.368], ["Ga", 0.5, 0.5, 0.368], ["Ga", 0.6667, 0.8333, 0.368], ["Ga", 0.5, 0.0, 0.368], ["Ga", 0.6667, 0.3333, 0.368], ["Ga", 0.8333, 0.6667, 0.368], ["Ga", 0.8333, 0.1667, 0.368], ["N", 0.1667, 0.6667, 0.3547], ["N", 0.3333, 1.0, 0.3547], ["N", 0.1667, 0.1667, 0.3547], ["N", 0.3333, 0.5, 0.3547], ["N", 0.5, 0.8333, 0.3547], ["N", 0.5, 0.3333, 0.3547], ["N", 0.6667, 0.6667, 0.3547], ["N", 0.8333, 1.0, 0.3547], ["N", 0.6667, 0.1667, 0.3547], ["N", 0.8333, 0.5, 0.3547], ["N", 0.0, 0.8333, 0.3547], ["N", 1.0, 0.3333, 0.3547], ["H", 0.3333, 1.0, 0.3335], ["H", 0.1667, 0.1667, 0.3335], ["H", 0.3333, 0.5, 0.3335], ["H", 0.5, 0.8333, 0.3335], ["H", 0.6667, 0.6667, 0.3335], ["H", 0.6667, 0.1667, 0.3335], ["H", 0.8333, 0.5, 0.3335], ["H", 0.0, 0.8333, 0.3335], ["H", 1.0, 0.3333, 0.3335], ["Ga", 0.0012, 0.5018, 0.0068], ["Ga", 0.1688, 0.8379, 0.9934], ["Ga", 0.9975, 0.9964, 0.007], ["Ga", 0.1652, 0.3318, 0.0002], ["Ga", 0.3322, 0.6653, 0.0018], ["Ga", 0.3347, 0.1655, 0.9992], ["Ga", 0.4996, 0.503, 0.0012], ["Ga", 0.6618, 0.8306, 0.9992], ["Ga", 0.492, 0.9911, 0.0046], ["Ga", 0.6644, 0.3318, 0.0019], ["Ga", 0.831, 0.6659, 0.9974], ["Ga", 0.8272, 0.1647, 0.9997], ["N", 0.1657, 0.6719, 0.0127], ["N", 0.3255, 0.9971, 0.0133], ["N", 0.1659, 0.1652, 0.0128], ["N", 0.3291, 0.4962, 0.0143], ["N", 0.4982, 0.8273, 0.0154], ["N", 0.4986, 0.3335, 0.0137], ["N", 0.6685, 0.6673, 0.0137], ["N", 0.8314, 0.0007, 0.0129], ["N", 0.6637, 0.1647, 0.0143], ["N", 0.8322, 0.4998, 0.0131], ["N", 0.0005, 0.8301, 0.0121], ["N", 0.9966, 0.3305, 0.0128], ["Ga", 0.1687, 0.6702, 0.0544], ["Ga", 0.3308, 0.9993, 0.0539], ["Ga", 0.1686, 0.168, 0.0547], ["Ga", 0.3335, 0.4999, 0.0546], ["Ga", 0.5004, 0.832, 0.0552], ["Ga", 0.4993, 0.3334, 0.0543], ["Ga", 0.6672, 0.667, 0.0539], ["Ga", 0.8311, 0.9994, 0.0547], ["Ga", 0.6665, 0.1667, 0.0548], ["Ga", 0.8317, 0.5005, 0.0548], ["Ga", 0.0006, 0.8304, 0.0538], ["Ga", 0.9998, 0.3316, 0.0548], ["N", 0.0, 0.5, 0.0674], ["N", 0.1667, 0.8333, 0.0674], ["N", 0.0, 0.0, 0.0674], ["N", 0.1667, 0.3333, 0.0674], ["N", 0.3333, 0.6667, 0.0674], ["N", 0.3333, 0.1667, 0.0674], ["N", 0.5, 0.5, 0.0674], ["N", 0.6667, 0.8333, 0.0674], ["N", 0.5, 0.0, 0.0674], ["N", 0.6667, 0.3333, 0.0674], ["N", 0.8333, 0.6667, 0.0674], ["N", 0.8333, 0.1667, 0.0674], ["Ga", 0.0, 0.5, 0.1082], ["Ga", 0.1667, 0.8333, 0.1082], ["Ga", 0.0, 0.0, 0.1082], ["Ga", 0.1667, 0.3333, 0.1082], ["Ga", 0.3333, 0.6667, 0.1082], ["Ga", 0.3333, 0.1667, 0.1082], ["Ga", 0.5, 0.5, 0.1082], ["Ga", 0.6667, 0.8333, 0.1082], ["Ga", 0.5, 0.0, 0.1082], ["Ga", 0.6667, 0.3333, 0.1082], ["Ga", 0.8333, 0.6667, 0.1082], ["Ga", 0.8333, 0.1667, 0.1082], ["N", 0.1667, 0.6667, 0.1215], ["N", 0.3333, 1.0, 0.1215], ["N", 0.1667, 0.1667, 0.1215], ["N", 0.3333, 0.5, 0.1215], ["N", 0.5, 0.8333, 0.1215], ["N", 0.5, 0.3333, 0.1215], ["N", 0.6667, 0.6667, 0.1215], ["N", 0.8333, 1.0, 0.1215], ["N", 0.6667, 0.1667, 0.1215], ["N", 0.8333, 0.5, 0.1215], ["N", 0.0, 0.8333, 0.1215], ["N", 1.0, 0.3333, 0.1215], ["Ga", 0.1667, 0.6667, 0.1623], ["Ga", 0.3333, 1.0, 0.1623], ["Ga", 0.1667, 0.1667, 0.1623], ["Ga", 0.3333, 0.5, 0.1623], ["Ga", 0.5, 0.8333, 0.1623], ["Ga", 0.5, 0.3333, 0.1623], ["Ga", 0.6667, 0.6667, 0.1623], ["Ga", 0.8333, 1.0, 0.1623], ["Ga", 0.6667, 0.1667, 0.1623], ["Ga", 0.8333, 0.5, 0.1623], ["Ga", 0.0, 0.8333, 0.1623], ["Ga", 1.0, 0.3333, 0.1623], ["N", 0.0, 0.5, 0.1756], ["N", 0.1667, 0.8333, 0.1756], ["N", 0.0, 0.0, 0.1756], ["N", 0.1667, 0.3333, 0.1756], ["N", 0.3333, 0.6667, 0.1756], ["N", 0.3333, 0.1667, 0.1756], ["N", 0.5, 0.5, 0.1756], ["N", 0.6667, 0.8333, 0.1756], ["N", 0.5, 0.0, 0.1756], ["N", 0.6667, 0.3333, 0.1756], ["N", 0.8333, 0.6667, 0.1756], ["N", 0.8333, 0.1667, 0.1756], ["Ga", 0.0, 0.5, 0.2164], ["Ga", 0.1667, 0.8333, 0.2164], ["Ga", 0.0, 0.0, 0.2164], ["Ga", 0.1667, 0.3333, 0.2164], ["Ga", 0.3333, 0.6667, 0.2164], ["Ga", 0.3333, 0.1667, 0.2164], ["Ga", 0.5, 0.5, 0.2164], ["Ga", 0.6667, 0.8333, 0.2164], ["Ga", 0.5, 0.0, 0.2164], ["Ga", 0.6667, 0.3333, 0.2164], ["Ga", 0.8333, 0.6667, 0.2164], ["Ga", 0.8333, 0.1667, 0.2164], ["N", 0.1667, 0.6667, 0.2297], ["N", 0.3333, 1.0, 0.2297], ["N", 0.1667, 0.1667, 0.2297], ["N", 0.3333, 0.5, 0.2297], ["N", 0.5, 0.8333, 0.2297], ["N", 0.5, 0.3333, 0.2297], ["N", 0.6667, 0.6667, 0.2297], ["N", 0.8333, 1.0, 0.2297], ["N", 0.6667, 0.1667, 0.2297], ["N", 0.8333, 0.5, 0.2297], ["N", 0.0, 0.8333, 0.2297], ["N", 1.0, 0.3333, 0.2297], ["H", 0.3333, 1.0, 0.251], ["H", 0.1667, 0.1667, 0.251], ["H", 0.3333, 0.5, 0.251], ["H", 0.5, 0.8333, 0.251], ["H", 0.6667, 0.6667, 0.251], ["H", 0.6667, 0.1667, 0.251], ["H", 0.8333, 0.5, 0.251], ["H", 0.0, 0.8333, 0.251], ["H", 1.0, 0.3333, 0.251], ["O", 0.676, 0.2893, 0.7822], ["O", 0.0016, 0.5122, 0.6225], ["Ga", 0.0654, 0.7114, 0.8748], ["O", 0.0763, 0.542, 0.7757], ["N", 0.482, 0.3149, 0.6816], ["Pr", 0.0723, 0.106, 0.751], ["Ga", 0.8988, 0.7923, 0.695], ["O", 0.5534, 0.3845, 0.9119], ["N", 0.6776, 0.8345, 0.6253], ["O", 0.9244, 0.0206, 0.7894], ["Ga", 0.9891, 0.7898, 0.9395], ["N", 0.1073, 0.4932, 0.719], ["O", 0.9098, 0.1985, 0.747], ["N", 0.019, 0.0888, 0.8536], ["Ga", 0.9974, 0.5504, 0.6985], ["Pr", 0.2543, 0.0619, 0.9168], ["Ga", 0.6233, 0.9094, 0.8584], ["Ga", 0.3284, 0.4953, 0.6379], ["O", 0.0013, 0.9598, 0.9252], ["O", 0.1385, 0.6778, 0.6741], ["O", 0.1736, 0.3274, 0.6254], ["O", 0.3214, 0.541, 0.9125], ["O", 0.3533, 0.3201, 0.8493], ["O", 0.666, 0.69, 0.9089], ["O", 0.5939, 0.1103, 0.7255], ["N", 0.9935, 0.6114, 0.8417], ["Ga", 0.3107, 0.2461, 0.7022], ["N", 0.4226, 0.307, 0.7825], ["Pr", 0.8613, 0.8545, 0.8806], ["N", 0.2797, 0.8498, 0.7518], ["Pr", 0.383, 0.7053, 0.7482], ["N", 0.9697, 0.748, 0.7807], ["Pr", 0.5253, 0.8398, 0.6568], ["O", 0.4065, 0.9906, 0.6717], ["Ga", 0.169, 0.6674, 0.637], ["N", 0.851, 0.6686, 0.626], ["Pr", 0.5548, 0.5492, 0.7054], ["O", 0.6511, 0.3137, 0.9622], ["O", 0.6071, 0.8831, 0.7656], ["Pr", 0.6356, 0.2021, 0.6821], ["O", 0.4169, 0.5854, 0.7855], ["Ga", 0.6682, 0.6784, 0.9469], ["O", 0.1814, 0.9074, 0.8774], ["Pr", 0.9845, 0.1854, 0.9269], ["Ga", 0.6893, 0.6806, 0.6369], ["Ga", 0.6376, 0.1144, 0.8885], ["N", 0.0422, 0.9264, 0.6737], ["Pr", 0.1429, 0.5101, 0.8216], ["N", 0.1267, 0.2173, 0.6959], ["O", 0.5074, 0.9983, 0.6218], ["Pr", 0.9905, 0.1147, 0.6572], ["O", 0.5316, 0.0899, 0.9197], ["O", 0.1815, 0.6691, 0.8956], ["Pr", 0.6388, 0.7434, 0.8042], ["Pr", 0.7186, 0.3496, 0.8335], ["O", 0.4883, 0.9444, 0.8733], ["O", 0.2006, 0.0482, 0.8108], ["O", 0.3641, 0.1677, 0.6235], ["O", 0.658, 0.8252, 0.9617], ["Ga", 0.3511, 0.9989, 0.6355], ["O", 0.7414, 0.0574, 0.6764], ["N", 0.3252, 0.6572, 0.6253], ["O", 0.8042, 0.1644, 0.9611], ["Pr", 0.7187, 0.9741, 0.7221], ["Ga", 0.3233, 0.4919, 0.9493], ["Pr", 0.36, 0.8079, 0.9293], ["Ga", 0.9214, 0.1924, 0.8568], ["Ga", 0.1809, 0.246, 0.8666], ["O", 0.2086, 0.2321, 0.9051], ["N", 0.9551, 0.6799, 0.7171], ["N", 0.8239, 0.6569, 0.9582], ["N", 0.179, 0.8402, 0.6238], ["O", 0.6511, 0.9538, 0.8219], ["N", 0.0996, 0.3651, 0.8675], ["Pr", 0.7687, 0.1191, 0.7881], ["Ga", 0.1078, 0.7216, 0.7656], ["O", 0.0157, 0.9958, 0.6199], ["O", 0.8789, 0.2668, 0.8261], ["O", 0.315, 0.644, 0.9639], ["N", 0.4961, 0.5063, 0.9612], ["O", 0.8446, 0.4363, 0.675], ["Pr", 0.4887, 0.5212, 0.8829], ["Ga", 0.0474, 0.3906, 0.7521], ["O", 0.7219, 0.3014, 0.8807], ["N", 0.5064, 0.5032, 0.6268], ["O", 0.727, 0.7118, 0.6758], ["O", 0.6707, 0.5647, 0.752], ["Ga", 0.3418, 0.4096, 0.7686], ["N", 0.1712, 0.8469, 0.9535], ["Ga", 0.6235, 0.4336, 0.7816], ["O", 0.6682, 0.3486, 0.6263], ["Ga", 0.627, 0.1326, 0.9526], ["O", 0.8883, 0.8215, 0.8328], ["O", 0.9342, 0.6906, 0.9029], ["O", 0.3135, 0.7222, 0.827], ["Ga", 0.8597, 0.7001, 0.7486], ["O", 0.8668, 0.865, 0.7299], ["O", 0.4876, 0.9727, 0.9671], ["Ga", 0.0184, 0.8465, 0.6377], ["Ga", 0.4903, 0.3369, 0.6423], ["Pr", 0.8036, 0.4555, 0.918], ["O", 0.3476, 0.5197, 0.6758], ["Pr", 0.2133, 0.8862, 0.702], ["Ga", 0.8968, 0.6696, 0.8163], ["O", 0.3513, 0.1844, 0.9607], ["N", 0.7767, 0.06, 0.8829], ["O", 0.1472, 0.331, 0.7764], ["O", 0.4811, 0.1543, 0.8281], ["Ga", 0.8424, 0.4998, 0.6394], ["Ga", 0.2057, 0.4147, 0.7022], ["Ga", 0.5025, 0.3478, 0.9481], ["Pr", 0.3179, 0.9166, 0.8372], ["Ga", 0.3626, 0.223, 0.8179], ["O", 0.6114, 0.7369, 0.8571], ["Ga", 0.0176, 0.0022, 0.8197], ["Ga", 0.1378, 0.4864, 0.8971], ["N", 0.6965, 0.5402, 0.8149], ["Pr", 0.4476, 0.1065, 0.7594], ["O", 0.2795, 0.1026, 0.7279], ["O", 0.9857, 0.3971, 0.9215], ["O", 0.1643, 0.3314, 0.9616], ["O", 0.5256, 0.7683, 0.7087], ["N", 0.3443, 0.4178, 0.7294]]}, "structure_after_r2scan": {"lattice_angstrom": [[9.567, 5.524, 0.0], [-9.567, 5.524, 0.0], [0.0, 0.0, 48.007]], "sites_fractional": [["Ga", 0.003, 0.5033, 0.584], ["Ga", 0.1701, 0.8361, 0.5841], ["Ga", 0.0033, 0.0007, 0.5829], ["Ga", 0.1716, 0.3332, 0.5871], ["Ga", 0.3368, 0.6693, 0.5864], ["Ga", 0.3367, 0.168, 0.5849], ["Ga", 0.504, 0.5033, 0.5863], ["Ga", 0.6669, 0.833, 0.5871], ["Ga", 0.5028, 0.9969, 0.5843], ["Ga", 0.6664, 0.3356, 0.5864], ["Ga", 0.8382, 0.6684, 0.5856], ["Ga", 0.8349, 0.1669, 0.5774], ["N", 0.1692, 0.668, 0.5708], ["N", 0.3378, 0.003, 0.5709], ["N", 0.1717, 0.1699, 0.5712], ["N", 0.3354, 0.5003, 0.572], ["N", 0.5024, 0.8328, 0.5708], ["N", 0.5027, 0.3352, 0.5718], ["N", 0.6709, 0.6672, 0.5716], ["N", 0.8345, 0.0002, 0.5705], ["N", 0.6684, 0.1703, 0.5718], ["N", 0.8333, 0.4983, 0.5716], ["N", 0.002, 0.8327, 0.5703], ["N", 0.0046, 0.3351, 0.572], ["Ga", 0.1682, 0.6676, 0.5306], ["Ga", 0.3335, 0.0004, 0.5306], ["Ga", 0.1682, 0.168, 0.5308], ["Ga", 0.3342, 0.5006, 0.5315], ["Ga", 0.5, 0.8323, 0.5308], ["Ga", 0.5002, 0.3343, 0.5311], ["Ga", 0.667, 0.6665, 0.5313], ["Ga", 0.8326, 0.9973, 0.5298], ["Ga", 0.6646, 0.1673, 0.5301], ["Ga", 0.8328, 0.5002, 0.5309], ["Ga", 0.9999, 0.8322, 0.5303], ["Ga", 0.0032, 0.3357, 0.5302], ["N", 0.0, 0.5, 0.517], ["N", 0.1667, 0.8333, 0.517], ["N", 0.0, 0.0, 0.517], ["N", 0.1667, 0.3333, 0.517], ["N", 0.3333, 0.6667, 0.517], ["N", 0.3333, 0.1667, 0.517], ["N", 0.5, 0.5, 0.517], ["N", 0.6667, 0.8333, 0.517], ["N", 0.5, 0.0, 0.517], ["N", 0.6667, 0.3333, 0.517], ["N", 0.8333, 0.6667, 0.517], ["N", 0.8333, 0.1667, 0.517], ["Ga", 0.0, 0.5, 0.4762], ["Ga", 0.1667, 0.8333, 0.4762], ["Ga", 0.0, 0.0, 0.4762], ["Ga", 0.1667, 0.3333, 0.4762], ["Ga", 0.3333, 0.6667, 0.4762], ["Ga", 0.3333, 0.1667, 0.4762], ["Ga", 0.5, 0.5, 0.4762], ["Ga", 0.6667, 0.8333, 0.4762], ["Ga", 0.5, 0.0, 0.4762], ["Ga", 0.6667, 0.3333, 0.4762], ["Ga", 0.8333, 0.6667, 0.4762], ["Ga", 0.8333, 0.1667, 0.4762], ["N", 0.1667, 0.6667, 0.4629], ["N", 0.3333, 1.0, 0.4629], ["N", 0.1667, 0.1667, 0.4629], ["N", 0.3333, 0.5, 0.4629], ["N", 0.5, 0.8333, 0.4629], ["N", 0.5, 0.3333, 0.4629], ["N", 0.6667, 0.6667, 0.4629], ["N", 0.8333, 1.0, 0.4629], ["N", 0.6667, 0.1667, 0.4629], ["N", 0.8333, 0.5, 0.4629], ["N", 0.0, 0.8333, 0.4629], ["N", 1.0, 0.3333, 0.4629], ["Ga", 0.1667, 0.6667, 0.4221], ["Ga", 0.3333, 1.0, 0.4221], ["Ga", 0.1667, 0.1667, 0.4221], ["Ga", 0.3333, 0.5, 0.4221], ["Ga", 0.5, 0.8333, 0.4221], ["Ga", 0.5, 0.3333, 0.4221], ["Ga", 0.6667, 0.6667, 0.4221], ["Ga", 0.8333, 1.0, 0.4221], ["Ga", 0.6667, 0.1667, 0.4221], ["Ga", 0.8333, 0.5, 0.4221], ["Ga", 0.0, 0.8333, 0.4221], ["Ga", 1.0, 0.3333, 0.4221], ["N", 0.0, 0.5, 0.4088], ["N", 0.1667, 0.8333, 0.4088], ["N", 0.0, 0.0, 0.4088], ["N", 0.1667, 0.3333, 0.4088], ["N", 0.3333, 0.6667, 0.4088], ["N", 0.3333, 0.1667, 0.4088], ["N", 0.5, 0.5, 0.4088], ["N", 0.6667, 0.8333, 0.4088], ["N", 0.5, 0.0, 0.4088], ["N", 0.6667, 0.3333, 0.4088], ["N", 0.8333, 0.6667, 0.4088], ["N", 0.8333, 0.1667, 0.4088], ["Ga", 0.0, 0.5, 0.368], ["Ga", 0.1667, 0.8333, 0.368], ["Ga", 0.0, 0.0, 0.368], ["Ga", 0.1667, 0.3333, 0.368], ["Ga", 0.3333, 0.6667, 0.368], ["Ga", 0.3333, 0.1667, 0.368], ["Ga", 0.5, 0.5, 0.368], ["Ga", 0.6667, 0.8333, 0.368], ["Ga", 0.5, 0.0, 0.368], ["Ga", 0.6667, 0.3333, 0.368], ["Ga", 0.8333, 0.6667, 0.368], ["Ga", 0.8333, 0.1667, 0.368], ["N", 0.1667, 0.6667, 0.3547], ["N", 0.3333, 1.0, 0.3547], ["N", 0.1667, 0.1667, 0.3547], ["N", 0.3333, 0.5, 0.3547], ["N", 0.5, 0.8333, 0.3547], ["N", 0.5, 0.3333, 0.3547], ["N", 0.6667, 0.6667, 0.3547], ["N", 0.8333, 1.0, 0.3547], ["N", 0.6667, 0.1667, 0.3547], ["N", 0.8333, 0.5, 0.3547], ["N", 0.0, 0.8333, 0.3547], ["N", 1.0, 0.3333, 0.3547], ["H", 0.3333, 1.0, 0.3335], ["H", 0.1667, 0.1667, 0.3335], ["H", 0.3333, 0.5, 0.3335], ["H", 0.5, 0.8333, 0.3335], ["H", 0.6667, 0.6667, 0.3335], ["H", 0.6667, 0.1667, 0.3335], ["H", 0.8333, 0.5, 0.3335], ["H", 0.0, 0.8333, 0.3335], ["H", 1.0, 0.3333, 0.3335], ["Ga", 0.0008, 0.502, 0.0056], ["Ga", 0.1682, 0.8394, 0.9924], ["Ga", 0.9971, 0.9974, 0.0058], ["Ga", 0.1648, 0.3332, 0.9989], ["Ga", 0.3325, 0.6667, 0.0008], ["Ga", 0.3346, 0.1664, 0.9983], ["Ga", 0.4984, 0.5034, 0.0002], ["Ga", 0.6617, 0.831, 0.9989], ["Ga", 0.4919, 0.9912, 0.0035], ["Ga", 0.6637, 0.3321, 0.0007], ["Ga", 0.8298, 0.666, 0.9968], ["Ga", 0.8259, 0.1651, 0.9982], ["N", 0.1654, 0.6723, 0.0123], ["N", 0.3258, 0.9981, 0.0129], ["N", 0.166, 0.1665, 0.0124], ["N", 0.3285, 0.4973, 0.0139], ["N", 0.498, 0.828, 0.0152], ["N", 0.4986, 0.3342, 0.0133], ["N", 0.6673, 0.6669, 0.0136], ["N", 0.8314, 0.0023, 0.0127], ["N", 0.6632, 0.1654, 0.0137], ["N", 0.8316, 0.4994, 0.0128], ["N", 0.9998, 0.831, 0.0118], ["N", 0.9957, 0.3306, 0.0125], ["Ga", 0.1686, 0.6701, 0.0537], ["Ga", 0.3308, 0.9994, 0.0534], ["Ga", 0.1686, 0.1681, 0.0541], ["Ga", 0.3334, 0.5, 0.054], ["Ga", 0.5002, 0.832, 0.0548], ["Ga", 0.4995, 0.3336, 0.0538], ["Ga", 0.6669, 0.6668, 0.0536], ["Ga", 0.8312, 0.9998, 0.0542], ["Ga", 0.6664, 0.1668, 0.0542], ["Ga", 0.8316, 0.5003, 0.0542], ["Ga", 0.0006, 0.8308, 0.0533], ["Ga", 0.9995, 0.3316, 0.0541], ["N", 0.0, 0.5, 0.0674], ["N", 0.1667, 0.8333, 0.0674], ["N", 0.0, 0.0, 0.0674], ["N", 0.1667, 0.3333, 0.0674], ["N", 0.3333, 0.6667, 0.0674], ["N", 0.3333, 0.1667, 0.0674], ["N", 0.5, 0.5, 0.0674], ["N", 0.6667, 0.8333, 0.0674], ["N", 0.5, 0.0, 0.0674], ["N", 0.6667, 0.3333, 0.0674], ["N", 0.8333, 0.6667, 0.0674], ["N", 0.8333, 0.1667, 0.0674], ["Ga", 0.0, 0.5, 0.1082], ["Ga", 0.1667, 0.8333, 0.1082], ["Ga", 0.0, 0.0, 0.1082], ["Ga", 0.1667, 0.3333, 0.1082], ["Ga", 0.3333, 0.6667, 0.1082], ["Ga", 0.3333, 0.1667, 0.1082], ["Ga", 0.5, 0.5, 0.1082], ["Ga", 0.6667, 0.8333, 0.1082], ["Ga", 0.5, 0.0, 0.1082], ["Ga", 0.6667, 0.3333, 0.1082], ["Ga", 0.8333, 0.6667, 0.1082], ["Ga", 0.8333, 0.1667, 0.1082], ["N", 0.1667, 0.6667, 0.1215], ["N", 0.3333, 1.0, 0.1215], ["N", 0.1667, 0.1667, 0.1215], ["N", 0.3333, 0.5, 0.1215], ["N", 0.5, 0.8333, 0.1215], ["N", 0.5, 0.3333, 0.1215], ["N", 0.6667, 0.6667, 0.1215], ["N", 0.8333, 1.0, 0.1215], ["N", 0.6667, 0.1667, 0.1215], ["N", 0.8333, 0.5, 0.1215], ["N", 0.0, 0.8333, 0.1215], ["N", 1.0, 0.3333, 0.1215], ["Ga", 0.1667, 0.6667, 0.1623], ["Ga", 0.3333, 1.0, 0.1623], ["Ga", 0.1667, 0.1667, 0.1623], ["Ga", 0.3333, 0.5, 0.1623], ["Ga", 0.5, 0.8333, 0.1623], ["Ga", 0.5, 0.3333, 0.1623], ["Ga", 0.6667, 0.6667, 0.1623], ["Ga", 0.8333, 1.0, 0.1623], ["Ga", 0.6667, 0.1667, 0.1623], ["Ga", 0.8333, 0.5, 0.1623], ["Ga", 0.0, 0.8333, 0.1623], ["Ga", 1.0, 0.3333, 0.1623], ["N", 0.0, 0.5, 0.1756], ["N", 0.1667, 0.8333, 0.1756], ["N", 0.0, 0.0, 0.1756], ["N", 0.1667, 0.3333, 0.1756], ["N", 0.3333, 0.6667, 0.1756], ["N", 0.3333, 0.1667, 0.1756], ["N", 0.5, 0.5, 0.1756], ["N", 0.6667, 0.8333, 0.1756], ["N", 0.5, 0.0, 0.1756], ["N", 0.6667, 0.3333, 0.1756], ["N", 0.8333, 0.6667, 0.1756], ["N", 0.8333, 0.1667, 0.1756], ["Ga", 0.0, 0.5, 0.2164], ["Ga", 0.1667, 0.8333, 0.2164], ["Ga", 0.0, 0.0, 0.2164], ["Ga", 0.1667, 0.3333, 0.2164], ["Ga", 0.3333, 0.6667, 0.2164], ["Ga", 0.3333, 0.1667, 0.2164], ["Ga", 0.5, 0.5, 0.2164], ["Ga", 0.6667, 0.8333, 0.2164], ["Ga", 0.5, 0.0, 0.2164], ["Ga", 0.6667, 0.3333, 0.2164], ["Ga", 0.8333, 0.6667, 0.2164], ["Ga", 0.8333, 0.1667, 0.2164], ["N", 0.1667, 0.6667, 0.2297], ["N", 0.3333, 1.0, 0.2297], ["N", 0.1667, 0.1667, 0.2297], ["N", 0.3333, 0.5, 0.2297], ["N", 0.5, 0.8333, 0.2297], ["N", 0.5, 0.3333, 0.2297], ["N", 0.6667, 0.6667, 0.2297], ["N", 0.8333, 1.0, 0.2297], ["N", 0.6667, 0.1667, 0.2297], ["N", 0.8333, 0.5, 0.2297], ["N", 0.0, 0.8333, 0.2297], ["N", 1.0, 0.3333, 0.2297], ["H", 0.3333, 1.0, 0.251], ["H", 0.1667, 0.1667, 0.251], ["H", 0.3333, 0.5, 0.251], ["H", 0.5, 0.8333, 0.251], ["H", 0.6667, 0.6667, 0.251], ["H", 0.6667, 0.1667, 0.251], ["H", 0.8333, 0.5, 0.251], ["H", 0.0, 0.8333, 0.251], ["H", 1.0, 0.3333, 0.251], ["O", 0.6668, 0.2837, 0.7841], ["O", 0.9992, 0.5137, 0.6227], ["Ga", 0.0567, 0.7133, 0.8739], ["O", 0.0387, 0.528, 0.7782], ["N", 0.4846, 0.3229, 0.6825], ["Pr", 0.0738, 0.1198, 0.7515], ["Ga", 0.8957, 0.8008, 0.6957], ["O", 0.5509, 0.3884, 0.9108], ["N", 0.6714, 0.832, 0.6252], ["O", 0.9256, 0.028, 0.7913], ["Ga", 0.9856, 0.7929, 0.9389], ["N", 0.1074, 0.5024, 0.7201], ["O", 0.9105, 0.2036, 0.7475], ["N", 0.0154, 0.0939, 0.8548], ["Ga", 0.9956, 0.5566, 0.6997], ["Pr", 0.2458, 0.0662, 0.9162], ["Ga", 0.6202, 0.9106, 0.8583], ["Ga", 0.3288, 0.4994, 0.6389], ["O", 0.0001, 0.9659, 0.9256], ["O", 0.1326, 0.6813, 0.6742], ["O", 0.1727, 0.3306, 0.6257], ["O", 0.3221, 0.5516, 0.9116], ["O", 0.3479, 0.3407, 0.8484], ["O", 0.6658, 0.6964, 0.9089], ["O", 0.6014, 0.1199, 0.7257], ["N", 0.9706, 0.5952, 0.8437], ["Ga", 0.3114, 0.2553, 0.7029], ["N", 0.4193, 0.3107, 0.7825], ["Pr", 0.8572, 0.8615, 0.8807], ["N", 0.28, 0.8558, 0.7509], ["Pr", 0.3953, 0.7229, 0.749], ["N", 0.9799, 0.7612, 0.783], ["Pr", 0.5255, 0.8415, 0.6584], ["O", 0.4047, 0.9889, 0.6726], ["Ga", 0.1675, 0.6704, 0.6376], ["N", 0.8494, 0.6707, 0.6263], ["Pr", 0.5612, 0.5562, 0.7078], ["O", 0.6501, 0.3151, 0.9611], ["O", 0.6169, 0.8976, 0.7656], ["Pr", 0.6359, 0.2057, 0.6824], ["O", 0.4278, 0.6003, 0.7867], ["Ga", 0.667, 0.6791, 0.9463], ["O", 0.1712, 0.9111, 0.8771], ["Pr", 0.9831, 0.195, 0.9238], ["Ga", 0.6873, 0.6823, 0.6377], ["Ga", 0.628, 0.113, 0.8881], ["N", 0.0389, 0.933, 0.6738], ["Pr", 0.1182, 0.5042, 0.8202], ["N", 0.1294, 0.2293, 0.6963], ["O", 0.5046, 0.9983, 0.6222], ["Pr", 0.9913, 0.1228, 0.658], ["O", 0.5179, 0.0867, 0.9192], ["O", 0.1843, 0.6796, 0.8931], ["Pr", 0.6537, 0.7565, 0.803], ["Pr", 0.7218, 0.3576, 0.8338], ["O", 0.4794, 0.9373, 0.8738], ["O", 0.2065, 0.0561, 0.8148], ["O", 0.3657, 0.1694, 0.624], ["O", 0.6633, 0.8283, 0.9617], ["Ga", 0.3493, 0.9989, 0.6367], ["O", 0.7452, 0.0636, 0.6753], ["N", 0.3234, 0.6598, 0.6257], ["O", 0.8025, 0.1656, 0.9597], ["Pr", 0.7283, 0.9847, 0.7217], ["Ga", 0.3222, 0.4957, 0.9479], ["Pr", 0.3541, 0.8118, 0.928], ["Ga", 0.9147, 0.1949, 0.8569], ["Ga", 0.1775, 0.2553, 0.8666], ["O", 0.2105, 0.2439, 0.9053], ["N", 0.9518, 0.6872, 0.7162], ["N", 0.8225, 0.6571, 0.9578], ["N", 0.1771, 0.8428, 0.6239], ["O", 0.64, 0.9542, 0.822], ["N", 0.089, 0.3671, 0.8688], ["Pr", 0.7663, 0.1248, 0.7876], ["Ga", 0.1376, 0.7431, 0.7767], ["O", 0.0134, 0.9989, 0.6201], ["O", 0.8805, 0.2733, 0.8259], ["O", 0.3187, 0.65, 0.963], ["N", 0.4941, 0.5075, 0.9605], ["O", 0.8418, 0.4383, 0.6757], ["Pr", 0.4867, 0.526, 0.8822], ["Ga", 0.0421, 0.4003, 0.753], ["O", 0.7209, 0.3004, 0.8815], ["N", 0.504, 0.5037, 0.6268], ["O", 0.7222, 0.7159, 0.6764], ["O", 0.682, 0.5715, 0.7525], ["Ga", 0.3445, 0.4228, 0.7699], ["N", 0.1686, 0.8477, 0.9527], ["Ga", 0.6216, 0.4359, 0.7819], ["O", 0.6683, 0.3517, 0.6263], ["Ga", 0.6236, 0.1328, 0.951], ["O", 0.8904, 0.8248, 0.8344], ["O", 0.9306, 0.6963, 0.9028], ["O", 0.245, 0.7499, 0.8083], ["Ga", 0.8769, 0.7064, 0.75], ["O", 0.8783, 0.883, 0.731], ["O", 0.4893, 0.9722, 0.9664], ["Ga", 0.0166, 0.8507, 0.6385], ["Ga", 0.4895, 0.3399, 0.6432], ["Pr", 0.8029, 0.4619, 0.917], ["O", 0.3519, 0.5304, 0.6765], ["Pr", 0.2059, 0.8864, 0.7036], ["Ga", 0.8929, 0.671, 0.8169], ["O", 0.3511, 0.1859, 0.9601], ["N", 0.77, 0.0604, 0.8831], ["O", 0.1493, 0.3491, 0.7779], ["O", 0.4819, 0.1733, 0.8336], ["Ga", 0.8412, 0.5028, 0.6403], ["Ga", 0.209, 0.4273, 0.7033], ["Ga", 0.5002, 0.3494, 0.9468], ["Pr", 0.3164, 0.9378, 0.8385], ["Ga", 0.3673, 0.2383, 0.8188], ["O", 0.6069, 0.7375, 0.8563], ["Ga", 0.0186, 0.0059, 0.821], ["Ga", 0.1349, 0.4961, 0.8969], ["N", 0.6937, 0.5449, 0.8148], ["Pr", 0.4422, 0.1075, 0.7577], ["O", 0.2753, 0.1078, 0.7278], ["O", 0.987, 0.4119, 0.9225], ["O", 0.1625, 0.3354, 0.9607], ["O", 0.5321, 0.7768, 0.7091], ["N", 0.3443, 0.4267, 0.7305]]}, "definitions": "The barrier for holes is the channel's valence edge less the insulator's, and that for electrons is the insulator's conduction edge less the channel's. By our own rule, the glass's valence edge passes over one filled level for every 20 anions, which in oxides usually puts it 0.2 to 0.7 eV under the highest, and with nitrogen can put it further. Its conduction edge passes over up to as many empty levels that are spread over fewer than ten atoms.", "run_times": ["r²SCAN and HSE06 on the channel's crystal in our DFT code (4 atoms): 11 s on 16 vCPUs (Intel Xeon).", "melt, quench and vibrations of the glass with PET-MAD, 6 runs (115 atoms): 2,279 to 2,431 s each on 4 vCPUs (AMD EPYC).", "r²SCAN relaxation of the glass in our DFT code, 6 runs (115 atoms): 299 to 989 s each on 16 vCPUs (AMD EPYC, Intel Xeon).", "levels of the glass in our DFT code, once with HSE06 and twice with dielectric-dependent PBE0, 6 runs (115 atoms): 320 to 1,504 s each on 16 vCPUs (AMD EPYC, Intel Xeon).", "melt and quench of the insulator on the channel with PET-MAD, 10 runs (291 atoms): 969 to 2,216 s each on 16 vCPUs (AMD EPYC).", "r²SCAN relaxation of the stack in our DFT code, 10 runs (381 atoms): 494 to 2,334 s each on 16 vCPUs (AMD EPYC, Intel Xeon)."]}